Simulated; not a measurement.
{"formula": "V8Ga", "space_group": "Fmmm", "property": "orbital make-up of the electronic states", "method": {"name": "r²SCAN, with Löwdin's projections of the states", "program": "our DFT code", "known_error": "In our tests on 61 crystals, our DFT code and VASP agreed within 0.05 eV on a centre and 1 point on a share nine times in ten, but another choice of orbitals often changes a share by 10 to 60% of itself, and typically moves a centre by 0.1 eV, or by 0.3 for an early metal's d and 0.7 for a metal's p."}, "notes": ["Our DFT code projects the states on free atoms' orbitals, made orthogonal by Löwdin's method, and our own script averages over energy, so counts and shares are approximate.", "A shell's centre is the mean energy of the middle 80% of its filled states, over all its element's atoms, and its marks are the means around their 10% and 90% points. Its count includes its share of the bonds, so a formally empty shell has one too.", "Energies are from the Fermi level, and states are counted down to −17 eV. A shell may have gaps between its marks, so its centre is a mean and needn't be a level. Weight in a distant band can pull a mark far out, and the centre too.", "Densities of states are of both spins, and are converged to about 5%, except beside narrow peaks and in dips. Those at the Fermi level are averaged over about 0.1 eV, so beside a steep edge they take in its tail.", "The rest of the states lies in shells that aren't named, such as most elements' outer s, or in no orbital, as between the atoms. Most metals' empty p shells aren't projected on, so their neighbours' counts and shares take in part of that weight.", "The remaining notes are on the crystal's structure and ground state.", "r²SCAN can give a metal moments that are too large, or that the real one lacks, and can choose the wrong order."], "caution": "The crystal's structure or ground state is in some doubt; see the notes after the results.", "values": {"filled_shells": {"V 3d": {"electrons_per_atom": 4.0, "centre_eV": -1.56, "lower_mark_eV": -3.1, "upper_mark_eV": -0.4}, "Ga 4s": {"electrons_per_atom": 1.2, "centre_eV": -7.31, "lower_mark_eV": -8.4, "upper_mark_eV": -3.7}, "Ga 4p": {"electrons_per_atom": 2.8, "centre_eV": -2.98, "lower_mark_eV": -4.9, "upper_mark_eV": -0.8}}, "states_at_the_fermi_level_per_eV_per_atom": 1.01, "mean_states_per_eV_per_atom_in_ranges_from_the_fermi_level": {"−1.5 to 0 eV": 1.38, "−0.3 to 0 eV": 0.95, "0 to 0.3 eV": 1.08, "0 to 1.5 eV": 0.85}, "shares_at_the_fermi_level_percent": {"V 3d": 87, "Ga 4p": 2, "the rest": 11}, "states_at_the_fermi_level_per_eV_per_atom_of_its_element": {"V 3d": 0.99, "Ga 4s": 0.038, "Ga 4p": 0.2}}, "structure": {"cell": {"a": 4.229, "b": 9.031, "c": 12.838}, "sites": [["V", "8h", 0, 0.3241, 0], ["V", "8i", 0, 0, 0.3388], ["V", "16m", 0, 0.1636, 0.1713], ["Ga", "4a", 0, 0, 0]], "relaxed_in": "r²SCAN", "starting_structure": "a calculated one from the Alexandria database"}, "ground_state": {"method": "r²SCAN", "program": "our DFT code", "energy_above_hull_meV_per_atom": 41, "magnetic_order": "ferrimagnetic", "kind_of_order_is_decided_in_this_method": false}, "notes_on_the_results": {"notes": ["Within 1.5 eV of the Fermi level the density of states, per eV and atom and averaged over about 0.1 eV, is highest (1.76) at −1.35 eV. It stays above half of that from −2.83 to +0.68 eV, which reaches beyond those 1.5 eV. Within 1.5 eV of the Fermi level it is lowest (0.60) at +1.10 eV.", "The remaining notes are on the crystal's structure and ground state.", "Another structure of this formula, one from Alexandria in space group I4/mmm, lies 7 meV per atom below the crystal.", "The magnetic order is undecided, since the lowest states are too close to rank with confidence.", "In its magnetic order, a distortion strains the crystal by up to 0.9% and shifts atoms by up to 0.02 Å, which is averaged out in the structure that is given."]}, "run_times": {"this_property": ["Our DFT code, r²SCAN single point with density of states (9 atoms, 10×10×10 k-mesh, 18×18×18 k-mesh for the density of states, spin-polarised): 3.3 min on 16 vCPUs (Intel Xeon)."]}}